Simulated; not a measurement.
{"property": "formation energy and charge levels of a defect in a 2D semiconductor or insulator", "host": "monolayer WTe₂ (2H)", "formula": "WTe2", "defect": "a vacancy on a site of W beside a vacancy on a site of Te", "symbol": "v_W–v_Te", "series": ["Atoms on a site of W, beside a vacancy on a site of Te, in monolayer WTe₂, with what is put in changing", "Monolayers with a vacancy on the site of a cation beside a vacancy on the site of an anion, with the host changing"], "method": "Plane-wave PAW DFT in our DFT code, on a free-standing monolayer that repeats only in its plane, with no symmetry and no vibrations. r²SCAN+rVV10 made 97 rough relaxations in a cell of 36 sites at one k-point, from different sites, remade bonds, random moves and net spins, and from the lowest neutral shapes among 120 relaxations in a learned potential. The search had no starts from the learned potential PET-MAD. In 3,051 other cases its starts gave a neutral form over 0.1 eV (4% of a typical gap) below the other first starts' in 1.0%, and such a form of another defect in 2.4%. That test covered only neutral states. r²SCAN+rVV10 relaxed the lowest few at each charge in the main cell of 108 sites at Γ, and HSE06, which has no dispersion here, relaxed the lowest few of those, and each charge's shape at the next. r²SCAN+rVV10 also tried HSE06's lowest. rev-vdW-DF2 relaxed only r²SCAN+rVV10's lowest, or failing that HSE06's. Each of these three functionals has its own lattice, which is held. Forces were brought under 0.025 eV/Å. The charges from −2 to +2 were tried. The screened hybrid is a single point on HSE06's structure. It is r²SCAN with a share of exact exchange that follows the sheet's calculated screening, from 5% at short range to 100% at long range. Spin–orbit coupling is only in the values that name it, which are single points with any moment along the normal. Each listed charge's lowest state in the main cell was tested by our DFT code's search for lower electronic states. A charged cell is corrected to a lone defect by our own form of the dielectric-slab correction (after Komsa and others, Phys. Rev. X 4, 031044), with r²SCAN+rVV10's static polarisabilities and the far atoms' potentials.", "lab_check_and_known_error": "This kind missed its lab check for levels, sites and ionisation energies, and passed it for the type of doping. The levels were measured by tunnelling in Mo and W dichalcogenides on substrates, while these sheets are free, and are themselves uncertain by 0.1 to 0.35 eV. With spin–orbit shifts added, HSE06's one-electron levels missed 21 measured depths by 0.30 eV on average (14% of the gap, against a mark of 10%), mostly by being shallower, and ordered 87% of clearly different pairs rightly. Its charge transition levels missed 12 by 0.29 eV (15%), the screened hybrid's by 0.27 (14%), and both ordered only 55% rightly. HSE06 had the measured type of doping in 24 of 26 cases, and the site, shape or spin in 10 of 14, some of them measured on thicker crystals, and two hosts' ionisation energies missed by 3% on average. Before doubtful measurements were set aside those were 25 of 29, 10 of 15 and, for three hosts, 6%. No formation energy was checked against a measurement. In r²SCAN+rVV10, and mostly in Mo and W dichalcogenides, a cell about twice as large moved formation energies and levels by 0.02 eV on average (under 1% of the mean energy or gap), though a shallow carrier's can move by 0.2. In that functional VASP repeated 49 formation energies to 0.02 eV on average (0.7% of their mean size), and 99 levels to under 0.01 eV (0.3% of the gap). In 59 cases from across this kind, a search with three times the starts found an HSE06 state that was over 0.1 eV lower (4% of a typical gap) at 10 of 195 charges, by up to 0.85 eV, though at none in a Mo or W dichalcogenide.", "definitions": "A defect counts as named while its guests stay near their sites and no other atom leaves its own by most of a bond. Other defects of the same atoms, such as swaps, weren't searched in full. Charge transition levels are thermodynamic, between the lowest shapes and spins found at each charge, and include the weakly screened energy of charging a sheet in vacuum. Of the band gaps, only the screened hybrid's and G₀W₀'s have that energy too, so a level just beyond another method's edge (a negative depth) can be inside a free sheet's gap. The screened hybrid's depths can be a few tenths of an eV too large, as its gap is mostly wider than G₀W₀'s and lacks spin–orbit coupling. A substrate or a dielectric would narrow the gap, and make donors and acceptors shallower. A carrier spreads over the cell if its mean weight on the outer half of the atoms is over 60% of that on all. A charge that is only such a carrier isn't counted, and a method that doesn't hold a charge has no value for its levels. A defect that is positive at mid-gap acts as a donor, and one that is negative as an acceptor, while a neutral one may still be a deep trap. There two charges are given where a level lies within 0.1 eV, and a neutral defect's spread carrier counts as given up. The screening length is 2π times the in-plane polarisability. One-electron levels are Kohn–Sham eigenvalues above that method's valence band, aligned by the far atoms with no charge correction. They're among the ten bands on either side of the last filled one, less those that spread over the cell. Without spin or spin–orbit coupling each holds two electrons. HSE06's solid reservoirs have r²SCAN+rVV10's cells, which are scaled to its own minimum unless they hold layers, chains or molecules. In a limit that is rich in one of the host's elements, the monolayer sets the other's, and no further compound is considered. A method in which the monolayer is unstable against its elements has no such limits. Heights count from the bent sheet, and nearest atoms are in Å from the defect's middle, with z along the normal. Moments are Hirshfeld's. A small v is a vacancy.", "notes": ["This semiconducting 2H form of WTe₂ is metastable. In r²SCAN+rVV10 the 1T′ monolayer is 0.12 eV lower for each formula unit.", "In HSE06 the level to the charge +2 lies well inside the valence band, and isn't listed.", "In HSE06 the charge -2 is stable over less than 0.15 eV, which is within the method's error."], "host_values": {"lattice_constants_Å": {"HSE06": [3.52], "r²SCAN+rVV10": [3.538], "rev-vdW-DF2": [3.541]}, "bonds_in_HSE06_Å": {"W–Te": [2.71]}, "band_gap_eV": {"HSE06": 1.53, "screened hybrid": 1.9, "r²SCAN+rVV10": 1.18, "rev-vdW-DF2": 1.1, "r²SCAN+rVV10 with spin–orbit coupling": 0.86, "G₀W₀ from r²SCAN, on HSE06's structure": 1.71}, "valence_band_from_the_vacuum_eV": {"HSE06": -5.0, "screened hybrid": -5.2, "r²SCAN+rVV10": -4.88, "rev-vdW-DF2": -4.9, "r²SCAN+rVV10 with spin–orbit coupling": -4.59}, "static_screening_length_in_r²SCAN+rVV10_Å": 61.4, "carriers_trapped_by_the_perfect_sheet": {"about": "In the same cells and methods, the sheet with no defect was searched for a pair of holes or of electrons that traps itself, from joined atoms and broken bonds, and in HSE06 for a single carrier, from a few distortions. A positive depth means that they are lower trapped than in the band, and a negative one that the state is metastable. No barrier to trapping was calculated, and none of this was checked against a measurement.", "states": [{"carriers": "an electron", "structure_in_HSE06": "No bond is made or broken. The largest moment is 0.49 μB, on W.", "transition": "(0/-1)", "below_the_conduction_band_eV": {"HSE06": -0.28, "screened hybrid": -0.08}}]}, "formation_energy_eV_per_formula_unit": {"HSE06": -0.39, "r²SCAN+rVV10": 0.01, "rev-vdW-DF2": 0.06}}, "formation_energy_when_neutral_eV": {"from bcc W and solid Te (P3_121)": {"HSE06": 4.17, "r²SCAN+rVV10": 3.74, "rev-vdW-DF2": 3.56}, "W-rich": {"HSE06": 3.97}, "Te-rich": {"HSE06": 3.78}}, "energy_to_part_it_into_its_two_neutral_defects_eV": {"HSE06": 2.1, "r²SCAN+rVV10": 2.02, "rev-vdW-DF2": 1.97}, "charge_with_the_Fermi_level_at_mid_gap": {"HSE06": "0 or -1", "screened hybrid": "0 or -1", "r²SCAN+rVV10": "0", "rev-vdW-DF2": "0 or -1"}, "charges_stable_within_the_gap": {"HSE06": [1, 0, -1, -2], "screened hybrid": [1, 0, -1, -2]}, "charge_transition_levels": [{"transition": "(+1/0)", "from_the_vacuum_eV": {"HSE06": -4.8, "screened hybrid": -4.76, "r²SCAN+rVV10": -4.79, "rev-vdW-DF2": -4.86, "r²SCAN+rVV10 with spin–orbit coupling": -4.74}, "above_the_valence_band_eV": {"HSE06": 0.19, "screened hybrid": 0.44, "r²SCAN+rVV10": 0.09, "rev-vdW-DF2": 0.04, "r²SCAN+rVV10 with spin–orbit coupling": -0.15}, "below_the_conduction_band_eV": {"HSE06": 1.33, "screened hybrid": 1.46, "r²SCAN+rVV10": 1.09, "rev-vdW-DF2": 1.06, "r²SCAN+rVV10 with spin–orbit coupling": 1.01}}, {"transition": "(0/-1)", "from_the_vacuum_eV": {"HSE06": -4.24, "screened hybrid": -4.28, "r²SCAN+rVV10": -4.19, "rev-vdW-DF2": -4.33, "r²SCAN+rVV10 with spin–orbit coupling": -4.1}, "above_the_valence_band_eV": {"HSE06": 0.76, "screened hybrid": 0.92, "r²SCAN+rVV10": 0.69, "rev-vdW-DF2": 0.57, "r²SCAN+rVV10 with spin–orbit coupling": 0.49}, "below_the_conduction_band_eV": {"HSE06": 0.77, "screened hybrid": 0.98, "r²SCAN+rVV10": 0.49, "rev-vdW-DF2": 0.53, "r²SCAN+rVV10 with spin–orbit coupling": 0.37}}, {"transition": "(-1/-2)", "from_the_vacuum_eV": {"HSE06": -3.51, "screened hybrid": -3.53, "r²SCAN+rVV10": -3.61, "rev-vdW-DF2": -3.63, "r²SCAN+rVV10 with spin–orbit coupling": -3.56}, "above_the_valence_band_eV": {"HSE06": 1.48, "screened hybrid": 1.67, "r²SCAN+rVV10": 1.27, "rev-vdW-DF2": 1.27, "r²SCAN+rVV10 with spin–orbit coupling": 1.03}, "below_the_conduction_band_eV": {"HSE06": 0.04, "screened hybrid": 0.23, "r²SCAN+rVV10": -0.09, "rev-vdW-DF2": -0.17, "r²SCAN+rVV10 with spin–orbit coupling": -0.18}}], "agreement_of_the_methods": "HSE06, r²SCAN+rVV10 and rev-vdW-DF2 agree on the sign of the formation energy from the elements, and span 0.61 eV, or 15% of the largest. HSE06, screened hybrid, r²SCAN+rVV10 and rev-vdW-DF2 agree on its charge at mid-gap, though a level lies close to there. From the vacuum, the 4 functionals' (+1/0) levels span 0.10 eV, or 7% of HSE06's gap. From the vacuum, the 4 functionals' (0/-1) levels span 0.14 eV, or 9% of HSE06's gap. From the vacuum, the 4 functionals' (-1/-2) levels span 0.12 eV, or 8% of HSE06's gap.", "states": [{"charge": 1, "method": "HSE06", "net_spin_μB": 1, "structure": "One Te lies in the sheet's middle plane, with 2 W at 2.51 and 2.97 Å. One W lies in the sheet's middle plane, in a hollow, with 2 W at 2.67 Å and 7 Te at 2.70 (×2), 2.72 (×2), 2.93 (×2) and 2.97 Å. A site of W is empty, and around it Te–Te is 3.19, 3.25 (×2) and 3.30 Å, against 3.52 and 3.59 Å in the perfect sheet. A site of Te is empty. A site of Te is empty. A site of W is empty, and around it Te–Te is 3.59 (×2) and 3.95 (×2) Å, against 3.52 and 3.59 Å in the perfect sheet. Of the host's atoms, these have drawn together: W–W from 3.52 to 3.10 Å.", "largest_moments_μB": ["W 0.42", "W 0.32", "Te 0.13", "Te 0.13", "W 0.09", "Te -0.08", "Te -0.08"], "Bader_charges_e": ["Te -0.37", "W +0.71"], "one_electron_levels_in_the_gap_eV": {"HSE06": ["0.87: up, empty, 66% on W, 34% on Te", "0.91: up, empty, 89% on Te, 11% on W", "1.11: up, empty, 64% on W, 36% on Te", "0.79: down, empty, 66% on W, 34% on Te", "0.89: down, empty, 65% on W, 34% on Te", "0.99: down, empty, 90% on Te, 10% on W", "1.20: down, empty, 61% on W, 39% on Te"], "r²SCAN+rVV10 with spin–orbit coupling": ["0.24: empty", "0.37 (×3): empty", "0.43: empty", "0.59: empty", "0.64: empty"]}, "charge_correction_eV": 0.64, "nearest_atoms": ["Te 0.49 0.16 0.00", "W -2.13 1.57 0.00", "Te 2.43 -3.18 1.59", "Te 2.43 -3.19 -1.60", "W 2.77 1.19 0.00", "Te -0.83 -3.28 1.65", "Te -0.83 -3.28 -1.65", "W -2.49 4.21 0.00", "W -4.59 0.54 0.00", "Te -0.76 3.04 1.80", "Te -0.76 3.04 -1.80", "Te -2.71 -0.39 1.80", "Te -2.71 -0.39 -1.80", "Te -4.21 2.75 1.69", "Te -4.21 2.75 -1.69", "Te 4.27 -0.13 1.82", "Te 4.27 -0.13 -1.82", "W 4.38 -2.13 0.00", "Te 2.64 2.99 1.93", "Te 2.64 2.99 -1.94", "W -2.79 -2.43 0.00", "W 2.64 -5.39 0.00", "W -0.96 -5.43 0.00", "W 1.08 4.04 0.00"], "next_states_found": [{"higher_by_eV": {"HSE06": 0.15}, "net_spin_μB": 1, "structure": "One Te lies 1.20 Å sideways from a site of W, with 2 W at 2.58 Å. From it, that site's other neighbours are 4 Te at 3.38 Å. A site of Te is empty, and around it W–W is 2.82 Å, against 3.52 Å in the perfect sheet. A site of Te is empty, and around it W–W is 2.82 Å, against 3.52 Å in the perfect sheet. Of the host's atoms, these have drawn together: W–W from 3.52 to 2.82 Å and W–W from 3.52 to 3.12 Å (×2)."}]}, {"charge": 0, "method": "HSE06", "net_spin_μB": 0, "structure": "One Te lies in the sheet's middle plane, with 2 W at 2.50 and 2.94 Å. One W lies in the sheet's middle plane, in a hollow, with 2 W at 2.67 Å and 7 Te at 2.70 (×2), 2.72 (×2) and 2.93 (×3) Å. A site of W is empty, and around it Te–Te is 3.18 (×2), 3.22 and 3.27 Å, against 3.52 and 3.59 Å in the perfect sheet. A site of Te is empty. A site of Te is empty. A site of W is empty, and around it Te–Te is 3.58 (×2) and 3.97 (×2) Å, against 3.52 and 3.59 Å in the perfect sheet. Of the host's atoms, these have drawn together: W–W from 3.52 to 3.04 Å.", "Bader_charges_e": ["Te -0.37", "W +0.71"], "one_electron_levels_in_the_gap_eV": {"HSE06": ["0.91: empty, 66% on W, 34% on Te", "1.02: empty, 89% on Te, 11% on W", "1.30: empty, 57% on W, 43% on Te"], "r²SCAN+rVV10 with spin–orbit coupling": ["0.40 (×2): empty", "0.46 (×2): empty", "0.74 (×2): empty"]}, "nearest_atoms": ["Te 0.48 0.19 0.00", "W -2.12 1.57 0.00", "Te 2.41 -3.21 1.61", "Te 2.41 -3.21 -1.61", "W 2.73 1.27 0.00", "Te -0.77 -3.29 1.64", "Te -0.77 -3.29 -1.64", "W -2.50 4.21 0.00", "W -4.58 0.53 0.00", "Te -0.74 3.06 1.79", "Te -0.74 3.05 -1.79", "Te -2.70 -0.40 1.79", "Te -2.70 -0.40 -1.79", "Te -4.20 2.74 1.70", "Te -4.20 2.74 -1.70", "Te 4.23 -0.16 -1.76", "Te 4.23 -0.16 1.77", "W 4.36 -2.24 0.00", "W 2.49 -5.42 0.00", "W -2.75 -2.45 0.00", "W -0.82 -5.45 0.00", "Te 2.65 3.02 -1.97", "Te 2.65 3.02 1.97", "W 1.11 4.06 0.00"], "next_states_found": [{"higher_by_eV": {"HSE06": 0.0}, "net_spin_μB": 0, "structure": "One Te lies 1.22 Å sideways from a site of W, with 2 W at 2.57 Å. From it, that site's other neighbours are 4 Te at 3.39 Å. A site of Te is empty, and around it W–W is 2.80 Å, against 3.52 Å in the perfect sheet. A site of Te is empty, and around it W–W is 2.80 Å, against 3.52 Å in the perfect sheet. Of the host's atoms, these have drawn together: W–W from 3.52 to 2.80 Å and W–W from 3.52 to 3.12 Å (×2). Its moments are opposed (a broken-symmetry state), so this isn't a true gap between multiplets."}, {"higher_by_eV": {"HSE06": 0.04}, "net_spin_μB": 0, "structure": "One Te lies 1.21 Å sideways from a site of W, with 2 W at 2.58 Å and 2 Te at 3.24 Å. From it, that site's other neighbours are 2 Te at 3.53 Å. A site of Te is empty, and around it W–W is 2.81 Å, against 3.52 Å in the perfect sheet. A site of Te is empty, and around it W–W is 2.81 Å, against 3.52 Å in the perfect sheet. Of the host's atoms, these have drawn together: W–W from 3.52 to 2.81 Å and W–W from 3.52 to 3.12 Å (×2)."}]}, {"charge": -1, "method": "HSE06", "net_spin_μB": 1, "structure": "One Te lies 1.23 Å sideways from a site of W, with 2 W at 2.57 Å. From it, that site's other neighbours are 4 Te at 3.37 Å. A site of Te is empty, and around it W–W is 2.78 Å, against 3.52 Å in the perfect sheet. A site of Te is empty, and around it W–W is 2.78 Å, against 3.52 Å in the perfect sheet. Of the host's atoms, these have drawn together: W–W from 3.52 to 2.78 Å and W–W from 3.52 to 3.12 Å (×2).", "largest_moments_μB": ["Te 0.28", "Te 0.28", "Te 0.27", "Te 0.27", "W -0.24", "W -0.24", "W 0.07"], "Bader_charges_e": ["Te -0.18"], "one_electron_levels_in_the_gap_eV": {"HSE06": ["0.02: up, filled, 86% on Te, 14% on W", "0.27: up, filled, 65% on W, 35% on Te", "1.43: up, empty, 58% on W, 42% on Te", "1.51: up, empty, 64% on W, 36% on Te", "0.22: down, filled, 72% on W, 28% on Te", "0.87: down, empty, 87% on Te, 12% on W", "1.32: down, empty, 57% on W, 43% on Te", "1.41: down, empty, 52% on Te, 48% on W"], "r²SCAN+rVV10 with spin–orbit coupling": ["0.08 (×2): filled", "0.32: empty", "0.62: empty", "0.84: empty"]}, "charge_correction_eV": 0.66, "nearest_atoms": ["Te 0.00 -0.09 0.00", "W -1.39 2.07 0.00", "W 1.39 2.07 0.00", "Te 1.76 -2.39 -1.71", "Te 1.76 -2.40 1.72", "Te -1.76 -2.40 1.71", "Te -1.76 -2.40 -1.72", "Te 3.27 0.72 1.65", "Te 3.27 0.72 -1.65", "Te -3.27 0.72 1.65", "Te -3.27 0.72 -1.65", "Te -1.70 3.85 1.90", "Te -1.70 3.85 -1.90", "Te 1.70 3.85 1.89", "Te 1.70 3.85 -1.90", "W -1.69 -4.49 0.00", "W 1.70 -4.49 0.00", "W 3.61 -1.48 0.00", "W -3.61 -1.48 0.00"], "next_states_found": [{"higher_by_eV": {"HSE06": 0.23}, "net_spin_μB": 1, "structure": "One Te lies in the sheet's middle plane, with 2 W at 2.50 and 2.95 Å. One W lies in the sheet's middle plane, in a hollow, with 2 W at 2.67 Å and 7 Te at 2.70 (×2), 2.72 (×2), 2.93 (×2) and 2.95 Å. A site of W is empty, and around it Te–Te is 3.36 (×2), 3.40 and 3.42 Å, against 3.52 and 3.59 Å in the perfect sheet. A site of Te is empty. A site of Te is empty. A site of W is empty, and around it Te–Te is 3.55, 3.57 and 3.98 (×2) Å, against 3.52 and 3.59 Å in the perfect sheet. Of the host's atoms, these have drawn together: W–W from 3.52 to 3.06 Å."}, {"higher_by_eV": {"HSE06": 0.24}, "net_spin_μB": 1, "structure": "One Te lies in the sheet's middle plane, with 2 W at 2.51 and 2.94 Å. One W lies in the sheet's middle plane, in a hollow, with 2 W at 2.67 Å and 7 Te at 2.70 (×2), 2.72 (×2) and 2.93 (×3) Å. A site of W is empty, and around it Te–Te is 3.14 (×2), 3.22 and 3.28 Å, against 3.52 and 3.59 Å in the perfect sheet. A site of Te is empty. A site of Te is empty. A site of W is empty, and around it Te–Te is 3.54, 3.57 and 3.97 (×2) Å, against 3.52 and 3.59 Å in the perfect sheet. Of the host's atoms, these have drawn together: Te–Te from 3.52 to 3.14 Å (×2) and W–W from 3.52 to 3.10 Å."}]}, {"charge": -2, "method": "HSE06", "net_spin_μB": 0, "structure": "One Te lies 1.14 Å sideways from a site of W, with 2 W at 2.60 Å. From it, that site's other neighbours are 4 Te at 3.33 Å. A site of Te is empty, and around it W–W is 2.74 Å, against 3.52 Å in the perfect sheet. A site of Te is empty, and around it W–W is 2.74 Å, against 3.52 Å in the perfect sheet. Of the host's atoms, these have drawn together: W–W from 3.52 to 2.74 Å and W–W from 3.52 to 3.14 Å (×2).", "Bader_charges_e": ["Te -0.09"], "one_electron_levels_in_the_gap_eV": {"HSE06": ["0.37: filled, 68% on W, 32% on Te", "0.44: filled, 87% on Te, 13% on W", "1.46: empty, 60% on W, 40% on Te"], "r²SCAN+rVV10 with spin–orbit coupling": ["0.15 (×4): filled"]}, "charge_correction_eV": 2.67, "nearest_atoms": ["Te 0.00 -0.60 0.00", "W 1.37 1.61 0.00", "W -1.37 1.61 0.00", "Te 1.82 -2.77 1.75", "Te -1.82 -2.77 -1.75", "Te 1.82 -2.77 -1.75", "Te -1.82 -2.77 1.75", "Te -3.28 0.30 1.65", "Te -3.28 0.30 -1.65", "Te 3.28 0.30 1.65", "Te 3.28 0.30 -1.65", "Te -1.70 3.41 1.89", "Te -1.70 3.41 -1.89", "Te 1.70 3.41 1.89", "Te 1.70 3.41 -1.89", "W 1.70 -4.84 0.00", "W -1.71 -4.84 0.00", "W -3.65 -1.90 0.00", "W 3.64 -1.90 0.00"], "next_states_found": [{"higher_by_eV": {"HSE06": 0.23}, "net_spin_μB": 2, "structure": "One Te lies 1.10 Å sideways from a site of W, with 2 W at 2.61 Å. From it, that site's other neighbours are 4 Te at 3.34 Å. A site of Te is empty, and around it W–W is 2.73 Å, against 3.52 Å in the perfect sheet. A site of Te is empty, and around it W–W is 2.73 Å, against 3.52 Å in the perfect sheet. Of the host's atoms, these have drawn together: W–W from 3.52 to 2.73 Å and W–W from 3.52 to 3.14 Å (×2)."}]}], "lowest_neutral_shapes_of_the_search": [{"method": "r²SCAN+rVV10, roughly, in the small cell", "above_the_lowest_eV": 0.0, "net_spin_μB": 0, "structure": "One Te lies in the sheet's middle plane, with 2 W at 2.52 and 3.12 Å. One W lies in the sheet's middle plane, in a hollow, with 2 W at 2.66 and 2.69 Å and 7 Te at 2.69 (×2), 2.72 (×2), 2.95 (×2) and 3.12 Å. A site of W is empty, and around it Te–Te is 2.95, 3.36 (×2) and 3.40 Å, against 3.54 and 3.60 Å in the perfect sheet. A site of Te is empty. A site of Te is empty. A site of W is empty, and around it Te–Te is 3.57, 3.61 and 3.91 (×2) Å, against 3.54 and 3.60 Å in the perfect sheet. Of the host's atoms, these have drawn together: Te–Te from 3.60 to 2.95 Å, W–W from 3.54 to 3.08 Å, W–W from 3.54 to 3.11 Å, W–W from 3.54 to 3.12 Å and W–W from 3.54 to 3.14 Å."}, {"method": "r²SCAN+rVV10, roughly, in the small cell", "above_the_lowest_eV": 0.01, "net_spin_μB": 2, "structure": "One Te lies 1.22 Å sideways from a site of W, with 2 W at 2.58 and 2.60 Å. From it, that site's other neighbours are 4 Te at 3.38 (×2) and 3.44 (×2) Å. A site of Te is empty, and around it W–W is 2.84 Å, against 3.54 Å in the perfect sheet. A site of Te is empty, and around it W–W is 2.84 Å, against 3.54 Å in the perfect sheet. Of the host's atoms, these have drawn together: W–W from 3.54 to 2.84 Å, W–W from 3.54 to 3.13 Å and W–W from 3.54 to 3.14 Å."}, {"method": "r²SCAN+rVV10, roughly, in the small cell", "above_the_lowest_eV": 0.44, "net_spin_μB": 2, "structure": "One Te lies 1.80 Å inwards and 0.12 Å sideways from a site of Te, with 2 W at 2.55 and 2.63 Å. A site of W is empty, and around it Te–Te is 3.29, 3.33 and 3.38 (×2) Å, against 3.54 and 3.60 Å in the perfect sheet. A site of Te is empty, and around it W–W is 4.35 Å, against 3.54 Å in the perfect sheet. Of the host's atoms, these have drawn together: W–W from 3.54 to 3.10 Å, W–W from 3.54 to 3.11 Å and W–W from 3.54 to 3.18 Å."}, {"method": "r²SCAN+rVV10, roughly, in the small cell", "above_the_lowest_eV": 0.48, "net_spin_μB": 2, "structure": "One Te lies 1.80 Å inwards and 0.27 Å sideways from a site of Te, with 2 W at 2.49 and 3.27 Å. One W lies in the sheet's middle plane, in a hollow, with 2 W at 2.65 and 2.67 Å and 7 Te at 2.69 (×2), 2.71 (×2), 2.94 (×2) and 3.27 Å. A site of W is empty, and around it Te–Te is 3.38, 3.46 and 3.53 (×2) Å, against 3.54 and 3.60 Å in the perfect sheet. A site of Te is empty. A site of W is empty, and around it Te–Te is 3.61, 3.63 and 3.89 (×2) Å, against 3.54 and 3.60 Å in the perfect sheet. Of the host's atoms, these have drawn together: W–W from 3.54 to 3.14 Å and W–W from 3.54 to 3.18 Å."}], "run_times": ["r²SCAN+rVV10 single point in our DFT code (36 atoms): 15 s on 4 vCPUs (AMD EPYC).", "r²SCAN+rVV10 rough relaxations of the search, up to eight in turn, in our DFT code, 21 runs (34 atoms): 61 to 897 s each on 4 vCPUs (AMD EPYC 9755).", "relaxations with a learned potential, and not DFT (34 atoms): 10 s on one shared H100.", "r²SCAN+rVV10 single point in our DFT code, 7 runs (106 to 108 atoms): 45 to 323 s each on 16 vCPUs (AMD EPYC, AMD EPYC 9755, Intel Xeon Platinum 8488C).", "r²SCAN+rVV10 relaxation in our DFT code, 14 runs (106 atoms): 194 to 591 s each on 16 vCPUs (AMD EPYC 9755, Intel Xeon 6975P-C).", "HSE06 single point in our DFT code (108 atoms): 13 s on one H100.", "HSE06 relaxation in our DFT code, 19 runs (106 atoms): 14 to 62 s each on one H100.", "HSE06 search for a lower electronic state in our DFT code, 6 runs (106 atoms): 51 to 179 s each on one H100.", "r²SCAN+rVV10 search for a lower electronic state in our DFT code, 6 runs (106 atoms): 669 to 1,266 s each on 16 vCPUs (AMD EPYC 9755).", "screened hybrid single point in our DFT code (108 atoms): 33 s on one H200.", "screened hybrid single point with a search for a lower electronic state in our DFT code, 5 runs (106 atoms): 50 to 183 s each on one H100.", "rev-vdW-DF2 single point in our DFT code (108 atoms): 26 s on 16 vCPUs (AMD EPYC).", "rev-vdW-DF2 relaxation with a search for a lower electronic state in our DFT code, 5 runs (106 atoms): 150 to 776 s each on 16 vCPUs (AMD EPYC 9755).", "r²SCAN+rVV10 spin–orbit single point in our DFT code (108 atoms): 17 s on one H200.", "r²SCAN+rVV10 spin–orbit single point with a search for a lower electronic state in our DFT code, 5 runs (106 atoms): 25 to 64 s each on one H100."]}